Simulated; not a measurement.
{"formula": "Mo3Te4Se2", "space_group": "P3m1", "property": "refractive index and optical absorption", "method": {"name": "r²SCAN+rVV10 by independent particles, moved to HSE06's gap, without excitons, local fields, phonons or spin–orbit coupling", "program": "dft", "known_error": "In our tests on 54 crystals with direct gaps over 1.2 eV, it missed the refractive index measured below the gap by 3% on average, while Abbe numbers were about a quarter too high, and absorption near the edge was often only half the measured."}, "notes": ["Local fields would lower the index and the absorption most for light polarised perpendicular to its layers. In our tests on four layered semiconductors, that index less the one within the layers was 0.2 to 0.6 too high, so a large birefringence may be half the real one, and a small one many times too small or of the wrong sign. If p, d or f levels of Te form a band edge, spin–orbit coupling mixes them, which can brighten a weak or forbidden transition, though not one that parity forbids, and can shrink the spread between polarisations."], "caution": "Some of these results are doubtful; see the notes after them.", "structure": {"cell": {"a": 3.457, "c": 21.417}, "sites": [["Mo", "1a", 0, 0, 0], ["Mo", "1a", 0, 0, 0.3479], ["Mo", "1b", "1/3", "2/3", 0.6648], ["Te", "1a", 0, 0, 0.5795], ["Te", "1a", 0, 0, 0.7501], ["Te", "1b", "1/3", "2/3", 0.0853], ["Te", "1b", "1/3", "2/3", 0.9147], ["Se", "1b", "1/3", "2/3", 0.2728], ["Se", "1b", "1/3", "2/3", 0.4232]], "relaxed_in": "r²SCAN+rVV10", "starting_structure": "a calculated one from the Alexandria database"}, "values": {"refractive_index_at_long_wavelengths": 3.81, "electronic_permittivity": 14.6, "refractive_index_at_589_nm": 4.6, "refractive_index_at_589_nm_by_polarisation": {"across c": 4.97, "along c": 3.86}, "birefringence_at_long_wavelengths": 0.858, "birefringence_at_589_nm": 1.109, "abbe_number": null, "onset_of_direct_absorption_at_1_per_μm_eV": 1.38, "onset_above_band_gap_eV": 0.78, "onset_of_direct_absorption_at_10_per_μm_eV": 1.65, "direct_absorption_at_589_nm_per_μm": 30, "efficiency_of_an_ideal_solar_cell_0.5_μm_thick_by_direct_absorption_percent": 10.3}, "ground_state": {"method": "r²SCAN+rVV10", "program": "dft", "energy_above_hull_meV_per_atom": 38, "magnetic_order": "none"}, "notes_on_the_results": {"notes": ["Every transition is moved up by 0.23 eV, which makes the least direct gap 0.61 eV, as in HSE06. That is also its band gap.", "The transition across r²SCAN+rVV10's least direct gap, at H, is forbidden or nearly so: its Kane energy 2|p|²/m is under 0.01 eV. The first transition at that point whose mean Kane energy is 1 eV or more lies 0.79 eV higher.", "Direct absorption that is under 1 per μm, but can still matter in a thick piece, begins at the least direct gap of 0.61 eV.", "Some polarisation reaches 1 per μm at 1.38 eV, and at 1.73 eV all of them do, a spread of 0.35 eV. By axis, it is first reached at 1.38 eV across c and 1.73 eV along c.", "Up to 8 eV, the mean ε₂, smoothed, has peaks of 14 at 2.2 eV and 16 at 4.2 eV.", "Light of 589 nm lies above the direct gap, so the index there is the real part of a complex one, which we haven't tested and which can change fast with the wavelength. The mean index doesn't rise from 656 nm to 486, where it is 4.56 and 3.90, so it has no Abbe number.", "Sunlight (AM1.5G) offers 62.0 mA/cm² above the band gap of 0.61 eV, of which a film 500 nm thick on a mirror, with no reflection at its front, absorbs 34.6. With only the radiative loss of a perfect absorber with that gap, a film's efficiency would be 10.3%.", "Spin–orbit coupling, which is left out, narrows the least direct gap by 0.16 eV, and may move the onsets by as much.", "The onsets share the error of HSE06's gap. In our tests on 27 semiconductors to which it gave under 1 eV, HSE06 missed the measured gap by 0.2 eV on average.", "The remaining notes are on the crystal's structure and ground state.", "In r²SCAN+rVV10, a gap as narrow as this crystal's is often half the real one, or less."]}, "run_times": {"this_property": ["HSE06 single point with band energies (9 atoms, 144 k-points, bands at 4 k-points): 95 s on 16 vCPUs (AMD EPYC).", "HSE06 single point (9 atoms, 144 k-points): 37 min on 16 vCPUs (AMD EPYC).", "r²SCAN+rVV10 single point with independent-particle optics, 2 runs (9 atoms, 200 k-points): 41 s (1 k-point for the optics, 27 empty bands) and 20 min (56 empty bands) on 4 vCPUs (AMD EPYC).", "Together these used 12 vCPU-hours."]}}